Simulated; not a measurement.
{"material": "amorphous Ge₃₁Sb₁₄Se₅₅", "nominal_atomic_percent": {"Ge": 31.0, "Sb": 14.0, "Se": 55.0}, "how_its_cells_were_made": "A learned potential (a NEP) cooled 6 melts of about 100 atoms (starting temperature 1200 K) at 0.7 K/ps, under 0.3 GPa, and another, PET-MAD, annealed them. VASP, in r²SCAN+rVV10 without spin, then relaxed each glass's atoms and volume at 0 K. The melts were cooled under a load, which was chosen to bring six trial glasses near their measured densities. So fast a quench leaves more disorder than a real glass has, and the composition may really crystallise or unmix.", "cell": "Number 6 of 6. One cell's values scatter about the glass's.", "atoms_in_the_cell": {"Ge": 31, "Sb": 14, "Se": 55}, "structure": {"method": "A learned potential's quench, last relaxed in r²SCAN+rVV10 by our DFT code.", "cubic_cell_side_angstrom": 14.121, "positions_angstrom": {"Ge": [[10.72, 11.74, 9.97], [12.64, 7.23, 9.73], [14.04, 11.35, 8.32], [11.2, 5.08, 12.49], [9.0, 3.91, 9.26], [8.52, 13.86, 1.92], [2.44, 4.24, 10.85], [9.83, 8.58, 10.74], [9.62, 11.18, 6.26], [8.29, 7.34, 3.13], [6.48, 8.7, 11.5], [6.02, 4.74, 11.6], [1.86, 7.3, 5.65], [2.75, 12.55, 10.28], [1.56, 8.96, 2.31], [13.77, 11.02, 13.96], [11.63, 14.02, 0.78], [2.4, 1.69, 3.57], [11.23, 5.06, 9.47], [7.01, 3.64, 2.85], [1.63, 12.6, 2.35], [3.4, 9.32, 9.7], [6.75, 13.21, 6.7], [8.65, 0.74, 9.57], [3.99, 0.91, 10.08], [5.01, 7.64, 1.81], [10.37, 10.97, 13.54], [10.28, 3.82, 1.61], [7.15, 3.15, 6.56], [13.27, 5.77, 1.15], [3.63, 4.84, 1.49]], "Sb": [[13.02, 10.71, 11.38], [13.3, 1.01, 8.07], [13.17, 2.23, 14.04], [13.22, 5.49, 5.67], [2.27, 6.6, 12.28], [5.05, 7.01, 6.56], [9.83, 7.46, 5.38], [0.68, 4.42, 8.77], [9.01, 9.65, 1.68], [7.09, 11.66, 2.65], [3.66, 12.8, 5.39], [12.59, 13.38, 5.03], [3.95, 1.35, 13.64], [6.7, 9.12, 0.15]], "Se": [[5.53, 0.28, 11.9], [2.02, 2.88, 1.47], [5.66, 11.23, 6.06], [13.69, 4.84, 12.9], [0.58, 13.18, 6.68], [6.16, 11.68, 0.21], [7.64, 5.55, 1.48], [6.27, 8.23, 3.98], [10.84, 6.13, 0.61], [5.12, 3.67, 13.75], [1.53, 2.12, 7.9], [12.35, 1.72, 5.71], [10.9, 8.6, 8.62], [12.79, 3.42, 2.21], [11.81, 8.04, 11.99], [5.4, 8.3, 8.89], [11.41, 12.37, 7.37], [2.12, 1.92, 11.73], [8.27, 6.92, 11.28], [1.66, 7.69, 9.96], [4.53, 4.04, 9.78], [10.61, 14.1, 10.65], [11.75, 6.54, 3.83], [8.83, 10.68, 11.39], [0.21, 12.95, 10.39], [2.88, 5.4, 6.62], [7.11, 1.66, 1.34], [9.44, 13.35, 13.78], [7.58, 5.25, 7.91], [8.71, 13.3, 5.37], [0.92, 10.79, 3.76], [2.66, 11.09, 8.25], [13.92, 7.83, 6.68], [12.73, 3.2, 9.97], [7.06, 13.15, 9.08], [3.59, 10.65, 11.65], [9.33, 2.04, 7.66], [3.82, 13.53, 2.78], [14.09, 8.73, 0.54], [10.65, 2.69, 13.4], [3.62, 9.64, 1.48], [1.5, 6.77, 3.34], [4.87, 6.85, 12.47], [0.27, 0.3, 2.96], [12.21, 11.75, 1.53], [10.68, 9.85, 4.58], [5.12, 0.73, 6.1], [10.55, 0.65, 2.83], [11.09, 4.96, 6.98], [7.89, 2.56, 10.94], [8.58, 3.72, 4.59], [8.1, 9.98, 7.44], [3.46, 8.96, 5.81], [4.81, 3.97, 3.59], [1.63, 12.36, 14.12]]}}, "density": {"method": "The volume that VASP's r²SCAN+rVV10 gave after the learned potential's quench.", "known_error": "It was about 4% under the measured density in 32 chalcogenide glasses and films.", "g_per_cm3": 4.89}, "thermal_conductivity": {"method": "Calculated by the harmonic theory of Allen and Feldman, in r²SCAN+rVV10 without spin, by our plane-wave PAW DFT code. That relaxed the cell's atoms again at its volume, to 0.003 eV/Å, and found its force constants by perturbation theory, at 300 eV and Γ. They were interpolated to 4×4×4 wavevectors, with the long-ranged forces of the Born charges. A mode's diffusivity sums its couplings to the others by the heat flux, and we gave that sum's delta function a Gaussian's standard deviation of 0.39 meV, which is four spacings of the lower half of the modes. The modes have Bose–Einstein statistics, and the structure is frozen at every temperature. Anharmonicity, the long free paths of sound waves, any electrons' heat and a film's interfaces are left out.", "known_error": "It usually reads low, and it failed its check on changes. For about 35 chalcogenide glasses and films at room temperature, it gave a median of about 0.75 of the measured value, and 0.6 to 1.15 for eight in ten. Most bulk selenides read about 0.7, as did Ge₂Sb₂Te₅, the best-measured film, while one laboratory's films and two Te-rich glasses mostly read high. It followed the changes among bulk Ge–Ga–Se glasses, but among like tellurides it did worse than assuming none. Other temperatures are unchecked, and many such glasses soften or crystallise below 600 K.", "cautions": ["Some of these results are doubtful; see the notes after them."], "at_300_k_w_per_m_k": 0.188, "along_x_y_and_z_at_300_k_w_per_m_k": [0.204, 0.184, 0.176], "by_temperature_w_per_m_k": {"100 K": 0.168, "150 K": 0.18, "200 K": 0.184, "250 K": 0.187, "300 K": 0.188, "400 K": 0.189, "500 K": 0.19, "600 K": 0.19}, "notes_on_the_results": {"cautions": ["In this cell, some interpolated modes away from Γ are imaginary, and are left out."]}}, "dielectric_response": {"method": "Perturbation theory in r²SCAN+rVV10 by our DFT code, on one shifted k-point, with the ions' part from the harmonic modes at Γ. One soft mode can dominate that part in a cell.", "known_error": "These weren't checked against measurements, and defect levels in a quenched cell's gap can inflate them. In 99 chalcogenide cells the electronic constant was a median 6% above that of a method in VASP, and the static one 9%. In this cell, the program warned that the k-points may be too few for this response.", "electronic_dielectric_constant": 11.7, "static_dielectric_constant": 28.8, "mean_born_charges_e": {"Ge": 2.46, "Sb": 2.33, "Se": -1.98}}, "run_times": ["r²SCAN+rVV10 relaxation, perturbation theory with a field and Allen–Feldman sums in our DFT code (100 atoms): 987 s on 16 vCPUs (AMD EPYC)."]}